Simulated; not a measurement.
{"formula": "ZnAl2S4", "space_group": "Fd-3m", "property": "point defect", "of": {"defect": "S vacancy"}, "method": {"name": "r²SCAN supercell at one k-point, searched from several starting structures in PBEsol, corrected for its size, and set against HSE06's band edges", "program": "VASP 6.6.1, with our DFT code for the band edges and the permittivity, and pydefect 0.10.1 for the correction", "known_error": "Seven anion vacancies' levels were 0.6 eV from measured ones on average; formation energies were 0.5 eV off for Schottky and Frenkel pairs, nearly all in halides, and a like calculation of neutral oxygen vacancies was 0.8 eV off."}, "notes": ["Charges from +2 to 0 were calculated, in a supercell of 56 atoms whose images lie 10.0 Å apart. There, at one mean-value k-point, away from Γ, VASP relaxed eight defect structures with PBEsol, and then, with r²SCAN, the best at each charge that the defect held. A relaxation stops, often at its first step in the second functional, once it is predicted to gain under 4 meV more in the first or 8 meV in the second, and that gain is counted. One that runs out of steps may have up to 50 meV left. The size correction (after Kumagai and Oba) uses a static permittivity of 10.6.", "The remaining notes are on the crystal's structure and ground state.", "The gap in r²SCAN is typically 20 to 30% too narrow, by our tests."], "caution": "Some of these results are doubtful; see the notes after them.", "structure": {"origin_choice": 2, "cell": {"a": 10.017}, "sites": [["Zn", "8a", 0.125, 0.125, 0.125], ["Al", "16d", 0.5, 0.5, 0.5], ["S", "32e", 0.2593, 0.2593, 0.2593]], "relaxed_in": "r²SCAN", "starting_structure": "a measured one from the Crystallography Open Database"}, "values": {"host_band_gap_eV": 3.43, "stable_charges": [2, 0], "further_charges_may_be_stable": true, "transition_levels": [{"charges": "+2/0", "above_valence_band_eV": 2.16, "below_conduction_band_eV": 1.27}], "formation_energy_with_fermi_level_at_valence_band_top_eV": {"+2": -2.43, "+1": -0.09, "0": 1.88}, "formation_energy_with_fermi_level_in_mid_gap_eV": 1.0, "growth_for_these_energies": {"favours_the_defect": "most", "chemical_potentials_from_elements_at_0_K_eV": {"S": -2.11}, "in_equilibrium_with": ["elemental Al", "elemental Zn"]}, "opposite_growth": {"chemical_potentials_from_elements_at_0_K_eV": {"S": 0.0}, "in_equilibrium_with": ["elemental S"], "adds_to_formation_energy_eV": 2.11}, "capture_of_a_carrier": {"charge_before": 0, "captures": "hole", "zero_phonon_line_eV": 1.98, "relaxation_energy_eV": 1.29, "mean_phonon_energy_meV": 20, "huang_rhys_factor": 64.1, "classical_barrier_to_nonradiative_capture_eV": 0.09, "emission_peak_if_radiative_eV": 0.69, "emission_width_at_300_K_eV": 0.62}}, "ground_state": {"method": "r²SCAN", "program": "our DFT code", "energy_above_hull_meV_per_atom": 0, "magnetic_order": "none"}, "notes_on_the_results": {"notes": ["Aligned by the mean electrostatic potential, HSE06's valence-band top lies 0.43 eV below r²SCAN's, and its conduction-band bottom 0.08 eV above r²SCAN's, whose gap is 2.92 eV with the supercell's settings. Unless it is said below, a deep level stays put while those edges move, so its depth changes by that edge's shift.", "The level (+2/0) takes more than one electron at once (negative U), and there the charge +1 lies 0.18 eV higher.", "At a charge of +2, its nearest Zn (at first 2.33 Å away) moves about 0.65 Å outwards, and its 3 nearest Al (at first 2.41 Å away) move about 0.3 Å outwards. At a charge of 0, one Zn atom nearby moves 1.1 Å towards the site, and then has 3 S at 2.79 to 2.91 Å and 3 Al at 3.28 to 3.39 Å.", "At a charge of 0 the defect can capture a hole from the valence-band top, which frees 1.98 eV. The atoms then move, by 8.8 amu^½ Å in mass-weighted distance, and give 1.29 eV to phonons, so the emission peaks at 0.69 eV. Of that relaxation, 0.13 eV is the correction for the cell's size, mostly for the ions' polarisation beyond it. The motion and its forces are only those within the cell. By the forces that set off that motion, the phonons' mean energy is 20 meV, and so the Huang–Rhys factor is 64. That makes the band 0.38 eV wide at half its height in the cold, and 0.62 eV at 300 K. The two states' parabolas cross 0.09 eV up, which is the classical barrier to capture without light. Any error in HSE06's gap passes into these energies. This capture is at the level (+1/0), 1.98 eV above the valence-band top and 1.45 eV below the conduction-band bottom. That isn't among the levels above, since the state at a charge of +1 misses being stable by 0.18 eV where it comes nearest. In that state, with one unpaired electron and 39% of the atoms' spin on one Zn, its nearest Zn (at first 2.33 Å away) moves about 0.05 Å inwards, and its 3 nearest Al (at first 2.41 Å away) move about 0.2 Å outwards. Stiff modes rule the phonons' mean energy, so the Huang–Rhys factor is a lower bound. In our tests in GaN, this method's emission peaks were 0.15 to 0.9 eV too low.", "No run was made at a negative charge, since the search stops where PBEsol shows no level of the defect's own for more electrons, so such a state isn't ruled out.", "With the Fermi level less than 1.22 eV above the valence-band top its energy is below zero, so it would form until it had pushed the Fermi level back.", "Only the nearest neighbours are listed, so longer bonds may be left out. HSE06 often makes so wide a gap too narrow, by a few tenths of an eV or, in the widest, by over 2 eV, so levels may lie further from one edge or both than is given, and one just inside the true gap may be missed. The edges' error also passes into the formation energies of charged states, and of those with a shallow or localised carrier."]}, "run_times": {"this_property": ["Our DFT code, r²SCAN single point (14 atoms, 4×4×4 k-mesh): 5 s on 4 vCPUs (Intel Xeon).", "Our DFT code, HSE06 single point with band energies (14 atoms, 4×4×4 k-mesh, bands at 1 k-point): 45 s on 16 vCPUs (Intel Xeon).", "Our DFT code, r²SCAN single point with band energies (14 atoms, 4×4×4 k-mesh, bands at 4 k-points): 5 s on 4 vCPUs (Intel Xeon).", "Our DFT code, r²SCAN DFPT Γ-point phonons, permittivity and Born charges with their ground state (14 atoms, 4×4×4 k-mesh, further k-points of its own for the field's response): 23 s on 16 vCPUs (Intel Xeon).", "pydefect, finite-size charge corrections, 9 runs: 2 to 3 s each on 4 vCPUs, summing to 21 s.", "Its runs, timed or not, include those on the perfect crystal, and any on an element, but not those behind its hull of competing phases."]}}